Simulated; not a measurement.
{"title": "H₂O replacing SH on (*Ge)₂(*GeH)Ge(SH), on Ge(100)-(2×1), with one SH and one H on each dimer, and every SH on the same side of the row, at site 2", "sort": "exchange of an end group", "process": "chemical etching, by neutral molecules or atoms in a vacuum, with no ions, light or solvent", "equation": "(*Ge)₂(*GeH)Ge(SH) + H₂O(g) → (*Ge)₂(*GeH)Ge(OH) + H₂S(g)", "notation": "A star marks an atom that is bound to the rest of the solid, a dot a dangling bond, and (g) one molecule or atom in the gas.", "surface": "Ge(100)-(2×1), with one SH and one H on each dimer, and every SH on the same side of the row.", "molecules": ["H₂O, water"], "series": [{"series": "A molecule breaks one of a surface atom's bonds (the proton's relay: none; the surface: Ge(100)-(2×1), with one SH and one H on each dimer, and every SH on the same side of the row; the site: 2; the bond: to SH; the atom's end groups: (SH); the atom's bonds to the solid: 3)", "what_changes": "the etchant", "here": "H₂O"}, {"series": "A molecule breaks one of a surface atom's bonds (the etchant: H₂O; the surface: Ge(100)-(2×1), with one SH and one H on each dimer, and every SH on the same side of the row; the site: 2; the bond: to SH; the atom's end groups: (SH); the atom's bonds to the solid: 3)", "what_changes": "the proton's relay", "here": "none"}, {"series": "A molecule breaks one of a surface atom's bonds (the etchant: H₂O; the proton's relay: none; the atom's end groups: (SH); the atom's bonds to the solid: 3; the kind of bond: an end group's)", "what_changes": "the surface and its site", "here": "Ge(100)-(2×1), with one SH and one H on each dimer, and every SH on the same side of the row; site 2; (*Ge)₂(*GeH)Ge(SH); bond to SH"}], "method": {"slab": "The slab was cut from the bulk crystal, with 7 atomic layers and an H-capped back. The lowest 2 layers and their H are held. The best arrangements from annealing with the learned potential PET-MAD-S were at most 0.01 eV lower in DFT. For this record DFT relaxed all but the 32 held atoms of the slab's 84 (Ge₅₆H₂₄S₄), in a periodic cell of 11.31 by 11.31 Å at 90° (1.28 nm²) that is 27.5 Å high.", "dft": "Plane-wave PAW DFT, with a cutoff of 540 eV (around which the plane waves fade out), a 2×2 mesh of k-points shifted from Γ by 0.5 and 0.5 of a step, Gaussian smearing of 0.01 eV and a dipole correction. Each gas is one molecule in a box, at the same cutoff. Structures were converged on r²SCAN+rVV10's own forces, to 0.03 eV/Å unless a doubt says otherwise, by our optimiser, in which a learned potential only chooses the next point. Each energy is then a single point with a search for lower electronic states, magnetic ones included. The values in HSE06-D3(BJ), rev-vdW-DF2, RPBE and ωB97M-V are such single points on r²SCAN+rVV10's structures, and not those methods' own minima or saddles. RPBE has no dispersion term, so can put a state that dispersion binds, as it does a large adsorbed molecule, far too high.", "search": "Paths were searched with the potential PET-MAD (PET-MAD-S 1.6, learned from r²SCAN without spin), with D3(BJ) added. From 1 choice of reacting atoms it relaxed 112 poses with the bonds half made, tried to climb from 16 of them to saddles, and drove the bonds from 10 other starts, and found 26 paths, repeats included. 6 of the lowest paths were then tried in DFT. The record gives one that runs downhill from the gas if there is one, and otherwise the lowest, preferring those without side reactions. Each saddle has a negative curvature in DFT, and was followed down on both sides. A lower path, or another reaction altogether, may exist. Any barrier between the gas and the path's start wasn't searched for in DFT. Beside those counts, a second search from 40 new starts, with another learned potential, offered DFT one further path. The path that is given came from it. The lowest product was also sought by a second search, from new starts.", "clusters": "A value “on a cluster” is the slab's in ωB97M-V, plus the named method's less ωB97M-V's on H12Ge4OS, which is cut from each structure around the reacting atoms, with H on its 8 cut bonds. A gas is its own cluster. Those runs are the DFT code's, all-electron and scalar-relativistic, with the functionals in x2c-TZVPPall with added diffuse functions, and with no counterpoise correction. CCSD(T) is on restricted Hartree–Fock orbitals, with a frozen core and frozen natural orbitals, in x2c-TZVPPall, and MP2 adds the step to x2c-QZVPPall with diffuse functions, without extrapolating. Whatever the cluster leaves out, such as most of a molecule's binding by dispersion, stays the hybrid's. As a test of the cut, the change from r²SCAN+rVV10 to ωB97M-V in the barrier differs by 0.01 eV between cluster and slab, or 1% of that value. The lowest product has a cluster of its own, around its reacting atoms and any other changed bonds, which is cut from the surface before the step too. No test of that cut is given.", "zero_point_terms": "They are harmonic, from the vibrations of 10 atoms at and around the reacting bonds, with all the others held.", "warnings": "The optimiser's points go through the program's interface for dynamics, which can warn of a trajectory's energy whenever the search jumps to an unrelated structure. A real change of electronic state at a given structure shows against its single point, and is then listed as a doubt."}, "known_errors": ["Where 17 saddles from the same search were set against experiments, mostly for small molecules on silicon and metals, r²SCAN+rVV10's energy from the gas was off by 0.38 eV on average (70% of their mean size), and too low in 16. Against seven measured activation energies of eliminations from silanes, halodisilanes and germanes in the gas, r²SCAN+rVV10 with zero-point terms was off by 0.18 eV on average (8%), and missed our mark on the changes between like reactions (0.28 eV off, or about 100% of their mean size). On those molecules ωB97M-V (7%) and CCSD(T) (5%) met our marks. The highest step of one atom's removal didn't predict the measured activation energies of eight whole etches of Si and SiO₂, and missed our mark. Three of those, all by halogens or their atoms, had a stage for which no path to a stable product was found, and the other five were off by 0.8 eV on average (about 80%).", "In a random 44 steps with a whole barrier, a harder search from another seed moved that by a mean 0.04 eV (3%), and lowered no highest saddle by over 0.05 eV, but in two it found only a barrier 0.3 or 0.5 eV (5 or 48%) higher. Of eight with a partial or stray path, it lowered one by 1.05 eV (75% of those barriers' mean). Of 11 with no barrier, it gave a saddle in one. ", "Energies are electronic ones, extrapolated to no smearing, with no zero-point, thermal or entropy terms and no spin–orbit coupling. They hold for this slab and coverage, and the slab's size wasn't varied for this case."], "reacting_bonds": {"mechanism_searched": "The reacting Ge atom gains OH, and the S atom from which it parts gains H.", "site_and_mechanism": "directly", "bonds_to_form": ["Ge49–O85", "S73–H86"], "bonds_to_break": ["O85–H86", "Ge49–S73"]}, "outcome": "One saddle was found on the path.", "values": [{"quantity": "barrier", "definition": "The energy of the saddle less that of the adsorbed complex. The path itself starts 0.17 eV above the latter, and no barrier between those two was calculated.", "eV": {"r²SCAN+rVV10": 1.21, "CCSD(T) on a cluster": 1.4, "HSE06-D3(BJ)": 1.25, "rev-vdW-DF2": 1.1, "RPBE": 1.36, "ωB97M-V": 1.31}, "agreement": "The slab's 4 methods with dispersion span 0.21 eV, or 17% of r²SCAN+rVV10's value.", "zero_point_term_to_add_eV": {"r²SCAN+rVV10": -0.03}}, {"quantity": "saddle's energy from the gas", "definition": "The energy of the saddle less that of the reactants apart. It's negative where the saddle lies below the gas's level.", "eV": {"r²SCAN+rVV10": 0.76, "CCSD(T) on a cluster": 1.01, "HSE06-D3(BJ)": 0.84, "rev-vdW-DF2": 0.71, "RPBE": 1.3, "ωB97M-V": 0.9}, "agreement": "The slab's 4 methods with dispersion agree on the sign, and span 0.19 eV, or 25% of r²SCAN+rVV10's value. RPBE, without dispersion, has the same sign as r²SCAN+rVV10.", "zero_point_term_to_add_eV": {"r²SCAN+rVV10": 0.05}}, {"quantity": "reverse barrier", "definition": "The energy of the saddle less that of the path's end.", "eV": {"r²SCAN+rVV10": 0.58, "CCSD(T) on a cluster": 0.76, "HSE06-D3(BJ)": 0.56, "rev-vdW-DF2": 0.49, "RPBE": 0.67, "ωB97M-V": 0.66}, "agreement": "The slab's 4 methods with dispersion span 0.17 eV, or 29% of r²SCAN+rVV10's value.", "zero_point_term_to_add_eV": {"r²SCAN+rVV10": 0.05}}, {"quantity": "adsorption energy", "definition": "The energy of the adsorbed complex less that of the reactants apart. It's negative where the gas binds, before it reacts. Only places near the reacting sites were searched.", "eV": {"r²SCAN+rVV10": -0.44, "CCSD(T) on a cluster": -0.39, "HSE06-D3(BJ)": -0.41, "rev-vdW-DF2": -0.39, "RPBE": -0.06, "ωB97M-V": -0.41}, "agreement": "The slab's 4 methods with dispersion agree on the sign, and span 0.05 eV, or 11% of r²SCAN+rVV10's value. RPBE, without dispersion, has the same sign as r²SCAN+rVV10.", "zero_point_term_to_add_eV": {"r²SCAN+rVV10": 0.08}}, {"quantity": "reaction energy", "definition": "The energy of the products apart less that of the reactants apart. It's negative where the step releases energy. The surface after was relaxed from this path's end, and may not be in its lowest form.", "eV": {"r²SCAN+rVV10": 0.49, "CCSD(T) on a cluster": 0.53, "HSE06-D3(BJ)": 0.66, "rev-vdW-DF2": 0.5, "RPBE": 0.37, "ωB97M-V": 0.51}, "agreement": "The slab's 4 methods with dispersion agree on the sign, and span 0.17 eV, or 35% of r²SCAN+rVV10's value. RPBE, without dispersion, has the same sign as r²SCAN+rVV10.", "zero_point_term_to_add_eV": {"r²SCAN+rVV10": -0.06}}, {"quantity": "reaction energy to the lowest product found", "definition": "The same equation's energy, to the lowest product of a separate search over sites and conformers, which a learned potential proposed and DFT relaxed. No path to that product was calculated. This case's series take this value. Its route or site: directly. In it Ge49 is bonded to O85, Ge42, Ge41 and Ge52; O85 is bonded to H87 and Ge49.", "eV": {"r²SCAN+rVV10": 0.4, "CCSD(T) on a cluster": 0.41, "HSE06-D3(BJ)": 0.57, "rev-vdW-DF2": 0.42, "RPBE": 0.31, "ωB97M-V": 0.4}, "agreement": "The slab's 4 methods with dispersion agree on the sign, and span 0.17 eV, or 42% of r²SCAN+rVV10's value. RPBE, without dispersion, has the same sign as r²SCAN+rVV10."}, {"quantity": "reaction energy before anything leaves", "definition": "The energy of the path's end less that of the reactants apart.", "eV": {"r²SCAN+rVV10": 0.19, "CCSD(T) on a cluster": 0.25, "HSE06-D3(BJ)": 0.28, "rev-vdW-DF2": 0.21, "RPBE": 0.63, "ωB97M-V": 0.24}, "agreement": "The slab's 4 methods with dispersion agree on the sign, and span 0.09 eV, or 47% of r²SCAN+rVV10's value. RPBE, without dispersion, has the same sign as r²SCAN+rVV10.", "zero_point_term_to_add_eV": {"r²SCAN+rVV10": 0.0}}, {"quantity": "desorption energy of what leaves", "definition": "The energy of the products apart less that of the path's end. It includes the surface's relaxation afterwards, and no barrier to it was searched for.", "eV": {"r²SCAN+rVV10": 0.3, "CCSD(T) on a cluster": 0.28, "HSE06-D3(BJ)": 0.38, "rev-vdW-DF2": 0.28, "RPBE": -0.25, "ωB97M-V": 0.27}, "agreement": "The slab's 4 methods with dispersion agree on the sign, and span 0.11 eV, or 37% of r²SCAN+rVV10's value. RPBE, without dispersion, has the opposite sign to r²SCAN+rVV10.", "zero_point_term_to_add_eV": {"r²SCAN+rVV10": -0.05}}], "rate_constants": {"about": "log₁₀ of rates in s⁻¹ over one saddle at one site, by harmonic transition-state theory. Each takes its method's energies, and r²SCAN+rVV10's quantum vibrations of the atoms that the zero-point terms cover, with those under 50 cm⁻¹ raised to that. The spread is that of the methods with dispersion. It isn't the whole error, since tunnelling, other paths, anharmonic motion and the other atoms' entropy are left out. None is given where a barrier is too low for the theory, or from a molecule that the method binds by under 3kT. They haven't been checked against measurements, and aren't rates of growth or etching.", "tables": [{"of": "From the gas over the saddle. It's for a free site and an ideal gas at 1 Torr, and holds while adsorbed molecules mostly desorb again. None is given where they would mostly fill the site.", "rates": [{"celsius": 25, "log10_per_second": {"r²SCAN+rVV10": -11.5, "CCSD(T) on a cluster": -15.7, "HSE06-D3(BJ)": -12.8, "rev-vdW-DF2": -10.5, "RPBE": -20.5, "ωB97M-V": -13.8}, "spread_in_decades": 5.2}, {"celsius": 250, "log10_per_second": {"r²SCAN+rVV10": -5.8, "CCSD(T) on a cluster": -8.2, "HSE06-D3(BJ)": -6.5, "rev-vdW-DF2": -5.2, "RPBE": -10.9, "ωB97M-V": -7.1}, "spread_in_decades": 3.0}, {"celsius": 600, "log10_per_second": {"r²SCAN+rVV10": -2.6, "CCSD(T) on a cluster": -4.1, "HSE06-D3(BJ)": -3.1, "rev-vdW-DF2": -2.3, "RPBE": -5.7, "ωB97M-V": -3.4}, "spread_in_decades": 1.8}]}, {"of": "From the adsorbed complex over the saddle. The molecule can desorb instead, so this doesn't rank gases by how readily they react.", "rates": [{"celsius": 25, "log10_per_second": {"r²SCAN+rVV10": -8.1, "CCSD(T) on a cluster": -11.4, "HSE06-D3(BJ)": -8.8, "rev-vdW-DF2": -6.2, "RPBE": null, "ωB97M-V": -9.8}, "spread_in_decades": 5.2}, {"celsius": 250, "log10_per_second": {"r²SCAN+rVV10": 0.4, "CCSD(T) on a cluster": -1.5, "HSE06-D3(BJ)": 0.0, "rev-vdW-DF2": 1.4, "RPBE": null, "ωB97M-V": -0.6}, "spread_in_decades": 2.9}, {"celsius": 600, "log10_per_second": {"r²SCAN+rVV10": 4.8, "CCSD(T) on a cluster": 3.7, "HSE06-D3(BJ)": 4.6, "rev-vdW-DF2": 5.5, "RPBE": null, "ωB97M-V": 4.2}, "spread_in_decades": 1.8}]}, {"of": "Backwards from the path's end over the saddle. The molecule can desorb instead, so this doesn't rank gases by how readily they react.", "rates": [{"celsius": 25, "log10_per_second": {"r²SCAN+rVV10": 1.2, "CCSD(T) on a cluster": -2.0, "HSE06-D3(BJ)": 1.4, "rev-vdW-DF2": 2.6, "RPBE": null, "ωB97M-V": -0.2}, "spread_in_decades": 4.6}, {"celsius": 250, "log10_per_second": {"r²SCAN+rVV10": 5.6, "CCSD(T) on a cluster": 3.8, "HSE06-D3(BJ)": 5.7, "rev-vdW-DF2": 6.5, "RPBE": null, "ωB97M-V": 4.8}, "spread_in_decades": 2.7}, {"celsius": 600, "log10_per_second": {"r²SCAN+rVV10": 8.0, "CCSD(T) on a cluster": 6.9, "HSE06-D3(BJ)": 8.0, "rev-vdW-DF2": 8.5, "RPBE": null, "ωB97M-V": null}}]}]}, "states": {"about": "All of these are r²SCAN+rVV10's, unless a key names another method. An atom's number is its place in the cell, and a bonded neighbour is any atom within about 1.3 times the sum of the covalent radii, which at a saddle can be a mere contact. Energies count from the surface before the step, with any arriving gas far away. An imaginary wavenumber is from DFT's curvature along a direction that the optimiser's model gave, so its size is a lower limit. Stiff vibrations are the harmonic ones above 1300 cm⁻¹, of the atoms around the reacting bonds alone. Bader's charges are left out where their basins were doubtful, and on a slab with covalent bonds between like atoms, where their signs can mislead. Löwdin's are on another scale, and are too positive by the electrons that their orbitals miss, as their mean shows. A slab's gap and edges are those of the whole thin slab at its k-points, surface states and underside included, so they aren't the material's own. Those points omit Γ, so they can overstate even the slab's gap, and serve only to compare states. Where a molecule has no bound empty level, its LUMO is a state of its box. The dipole is the whole cell's, and is positive where its positive end is on top.", "in_order": [{"state": "the surface before the step", "is": "a minimum", "lengths_Å": {"Ge49–S73": 2.26}, "stiff_vibrations_per_cm": [2068, 2658], "bonded_neighbours_Å": {"Ge49": "S73 2.26, Ge42 2.45, Ge41 2.46, Ge52 2.50", "S73": "H74 1.35, Ge49 2.26"}, "loewdin_charges_e": {"Ge49": 0.19, "S73": -0.21, "mean of all atoms": 0.03}, "gap_eV": {"r²SCAN+rVV10": 1.38, "HSE06-D3(BJ)": 1.78}, "band_edges_from_the_vacuum_eV": {"r²SCAN+rVV10": {"highest_filled": -5.39, "lowest_empty": -4.02}, "HSE06-D3(BJ)": {"highest_filled": -5.61, "lowest_empty": -3.83}}, "dipole_e_Å": -0.36}, {"state": "the arriving gas", "is": "a molecule of H₂O", "lengths_Å": {"O85–H86": 0.96}, "stiff_vibrations_per_cm": [1642, 3811, 3913], "bonded_neighbours_Å": {"O85": "H86 0.96, H87 0.96", "H86": "O85 0.96"}, "loewdin_charges_e": {"O85": -0.73, "H86": 0.43, "mean of all atoms": 0.04}, "homo_lumo_gap_eV": {"r²SCAN+rVV10": 7.22, "HSE06-D3(BJ)": 7.97}}, {"state": "the adsorbed complex", "is": "a minimum off the path, the lowest that was found with the gas whole, which may lie at another site", "energy_eV": -0.44, "lengths_Å": {"O85–H86": 0.97, "H86–S73": 2.34, "O85–H76": 2.03}, "stiff_vibrations_per_cm": [1620, 2070, 2601, 3563, 3849], "bonded_neighbours_Å": {"S73": "H74 1.35, Ge49 2.26", "H76": "S75 1.35", "O85": "H87 0.96, H86 0.97", "H86": "O85 0.97"}, "loewdin_charges_e": {"S73": -0.21, "H76": 0.18, "O85": -0.71, "H86": 0.38, "mean of all atoms": 0.03}, "gap_eV": {"r²SCAN+rVV10": 1.39, "HSE06-D3(BJ)": 1.79}, "dipole_e_Å": -0.13}, {"state": "the path's start", "is": "a minimum", "energy_eV": -0.28, "lengths_Å": {"Ge49–O85": 3.57, "S73–H86": 2.8, "O85–H86": 0.96, "Ge49–S73": 2.25}}, {"state": "the saddle", "is": "a saddle", "energy_eV": 0.76, "lengths_Å": {"Ge49–O85": 2.08, "S73–H86": 2.1, "O85–H86": 1.0, "Ge49–S73": 2.86}, "angles_deg": {"H86–O85–Ge49": 94, "S73–Ge49–O85": 71, "O85–H86–S73": 140, "Ge49–S73–H86": 54}, "imaginary_wavenumber_per_cm": 155, "stiff_vibrations_per_cm": [1572, 2078, 2623, 3064, 3207], "bonded_neighbours_Å": {"Ge49": "O85 2.08, Ge41 2.44, Ge42 2.48, Ge52 2.52", "S73": "H74 1.35", "O85": "H87 0.99, H86 1.00, Ge49 2.08", "H86": "O85 1.00"}, "loewdin_charges_e": {"Ge49": 0.38, "S73": -0.49, "O85": -0.59, "H86": 0.38, "mean of all atoms": 0.03}, "gap_eV": {"r²SCAN+rVV10": 1.38, "HSE06-D3(BJ)": 1.78}, "dipole_e_Å": -0.31}, {"state": "the path's end", "is": "a minimum", "energy_eV": 0.19, "lengths_Å": {"Ge49–O85": 1.81, "S73–H86": 1.36, "O85–H86": 1.91, "Ge49–S73": 4.16}, "stiff_vibrations_per_cm": [2074, 2458, 2696, 3631], "bonded_neighbours_Å": {"Ge49": "O85 1.81, Ge41 2.45, Ge42 2.46, Ge52 2.51", "S73": "H74 1.34, H86 1.36", "O85": "H87 0.97, Ge49 1.81", "H86": "S73 1.36"}, "loewdin_charges_e": {"Ge49": 0.5, "S73": -0.17, "O85": -0.71, "H86": 0.18, "mean of all atoms": 0.03}, "gap_eV": {"r²SCAN+rVV10": 1.37, "HSE06-D3(BJ)": 1.77}, "dipole_e_Å": -0.25}, {"state": "the surface after the step", "is": "a minimum", "lengths_Å": {"Ge49–O85": 1.79}, "stiff_vibrations_per_cm": [2073, 3703], "bonded_neighbours_Å": {"Ge49": "O85 1.79, Ge41 2.45, Ge42 2.45, Ge52 2.52", "O85": "H87 0.97, Ge49 1.79"}, "loewdin_charges_e": {"Ge49": 0.53, "O85": -0.71, "mean of all atoms": 0.03}, "gap_eV": {"r²SCAN+rVV10": 1.36, "HSE06-D3(BJ)": 1.77}, "band_edges_from_the_vacuum_eV": {"r²SCAN+rVV10": {"highest_filled": -5.41, "lowest_empty": -4.05}, "HSE06-D3(BJ)": {"highest_filled": -5.64, "lowest_empty": -3.87}}, "dipole_e_Å": -0.39}, {"state": "the leaving gas", "is": "a molecule of H₂S", "lengths_Å": {"S73–H86": 1.34}, "stiff_vibrations_per_cm": [2702, 2716], "bonded_neighbours_Å": {"S73": "H86 1.34, H74 1.34", "H86": "S73 1.34"}, "loewdin_charges_e": {"S73": -0.18, "H86": 0.17, "mean of all atoms": 0.05}, "homo_lumo_gap_eV": {"r²SCAN+rVV10": 6.18, "HSE06-D3(BJ)": 6.45}}]}, "structures": {"about": "Positions in Å of the reacting groups and the atoms that hold them, with the vacuum along +z. The minima and saddles are r²SCAN+rVV10's. The slab is periodic in its plane, so two bonded atoms may be printed a cell apart.", "the path's start": "Ge41 4.33 4.17 14.00; Ge42 7.15 6.99 13.99; Ge49 6.20 5.14 15.27; Ge52 7.98 3.36 15.31; S73 5.56 5.92 17.29; H74 4.59 5.00 17.43; O85 6.02 2.56 17.74; H86 6.41 3.37 18.08; H87 5.07 2.67 17.90", "the saddle": "Ge41 4.30 4.15 13.95; Ge42 7.17 7.00 14.01; Ge49 6.18 5.07 15.21; Ge52 8.00 3.32 15.26; S73 5.12 7.43 16.44; H74 4.19 7.46 17.42; O85 5.79 4.68 17.22; H86 5.53 5.62 17.42; H87 4.97 4.13 17.32", "the path's end": "Ge41 4.33 4.16 13.92; Ge42 7.15 7.00 14.11; Ge49 6.18 5.05 15.26; Ge52 7.99 3.31 15.28; S73 5.46 8.62 17.27; H74 5.09 8.80 18.54; O85 5.64 5.40 16.95; H86 5.49 7.27 17.37; H87 4.95 4.78 17.22"}, "run_times": ["search for the step's paths with the learned potential PET-MAD and D3(BJ) (87 atoms): 777 s on 16 vCPUs (Intel Xeon).", "starts for a second search with the learned potential PET-MAD and D3(BJ) (87 atoms): 331 s on 8 vCPUs (AMD EPYC).", "searches for saddles and their ends with a learned potential, and not DFT (87 atoms): 41 s on one shared H100.", "single points on a second search's paths with the learned potential PET-MAD and D3(BJ) (87 atoms): 45 s on 4 vCPUs (AMD EPYC).", "r²SCAN+rVV10 relaxation, with the learned potential PET-MAD choosing the steps, 10 runs (84 to 87 atoms): 74 to 487 s each on 16 vCPUs (AMD EPYC, Intel Xeon).", "r²SCAN+rVV10 single point, with a search for lower electronic states, 13 runs (84 to 87 atoms): 122 to 391 s each on 16 vCPUs (AMD EPYC, Intel Xeon, Intel Xeon 6975P-C).", "r²SCAN+rVV10 relaxation of a molecule in the DFT code, with the learned potential PET-MAD choosing the steps, 2 runs (3 atoms): 9 to 21 s each on 8 vCPUs (AMD EPYC).", "r²SCAN+rVV10 single point of a molecule in the DFT code, with a search for lower electronic states, 2 runs (3 atoms): 13 to 27 s each on 8 vCPUs (AMD EPYC, AMD EPYC 9755).", "r²SCAN+rVV10 search for saddles and their ends in the DFT code, with the learned potential PET-MAD choosing the steps (87 atoms): 4,340 s on 16 vCPUs (Intel Xeon).", "search for the lowest product with the learned potential PET-MAD and D3(BJ) (87 atoms): 253 s on 16 vCPUs (AMD EPYC).", "first guesses at the step's saddles with the learned potential PET-MAD and D3(BJ) (87 atoms): 208 s on 16 vCPUs (Intel Xeon).", "relaxations with a learned potential, and not DFT (84 atoms): 33 s on one shared H100.", "checks of the proposed structures with the learned potential PET-MAD and D3(BJ) (87 atoms): 31 s on 8 vCPUs (Intel Xeon).", "rev-vdW-DF2 single point, with a search for lower electronic states, 2 runs (84 atoms): 112 to 140 s each on 16 vCPUs (AMD EPYC, Intel Xeon).", "RPBE single point, with a search for lower electronic states, 2 runs (84 atoms): 70 to 169 s each on 16 vCPUs (AMD EPYC, Intel Xeon).", "HSE06-D3(BJ) single point, with a search for lower electronic states, 2 runs (84 atoms): 24 to 28 s each on one H100.", "ωB97M-V single point, with a search for lower electronic states, 2 runs (84 atoms): 60 to 62 s each on one H100.", "rev-vdW-DF2 single point of a molecule in the DFT code, with a search for lower electronic states, 2 runs (3 atoms): 9 to 12 s each on 8 vCPUs (AMD EPYC).", "RPBE single point of a molecule in the DFT code, with a search for lower electronic states, 2 runs (3 atoms): 6 to 7 s each on 8 vCPUs (AMD EPYC).", "HSE06-D3(BJ) single point of a molecule in the DFT code, with a search for lower electronic states, 2 runs (3 atoms): 11 to 25 s each on 8 vCPUs (AMD EPYC, Intel Xeon).", "ωB97M-V single point of a molecule in the DFT code, with a search for lower electronic states, 2 runs (3 atoms): 30 to 123 s each on 8 vCPUs (AMD EPYC, Intel Xeon).", "rev-vdW-DF2 single points on 4 structures in the DFT code, with a search for lower electronic states (87 atoms): 377 s on 16 vCPUs (AMD EPYC).", "RPBE single points on 4 structures in the DFT code, with a search for lower electronic states (87 atoms): 598 s on 16 vCPUs (Intel Xeon).", "HSE06-D3(BJ) single points on 4 structures in the DFT code, with a search for lower electronic states (87 atoms): 3,219 s on 16 vCPUs (AMD EPYC).", "ωB97M-V single points on 4 structures in the DFT code, with a search for lower electronic states (87 atoms): 18,876 s on 16 vCPUs (Intel Xeon).", "r²SCAN+rVV10 force constants by finite differences in the DFT code, 5 runs (84 to 87 atoms): 630 to 2,714 s each on 16 vCPUs (AMD EPYC, Intel Xeon).", "r²SCAN+rVV10 force constants by finite differences in the DFT code, 2 runs (3 atoms): 32 s each on 8 vCPUs (AMD EPYC).", "single points of a molecule or a capped cluster in HSE06-D3(BJ), ωB97M-V, r²SCAN+rVV10, in a triple-zeta basis, in the DFT code, 8 runs (3 to 18 atoms): 2 to 29 s each on 8 vCPUs (AMD EPYC, AMD EPYC 9755, Intel Xeon 6975P-C).", "CCSD(T) of a molecule or a capped cluster in a triple-zeta basis, with MP2 in a quadruple-zeta one, in the DFT code, 6 runs (15 to 18 atoms): 51 to 231 s each on 16 vCPUs (AMD EPYC, Intel Xeon, Intel Xeon 6975P-C, Intel Xeon Platinum 8488C).", "CCSD(T) of a molecule or a capped cluster in a triple-zeta basis, with MP2 in a quadruple-zeta one, in the DFT code, 2 runs (3 atoms): 3 s each on 8 vCPUs (AMD EPYC, AMD EPYC 9755)."]}